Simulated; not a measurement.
{"formula": "BaTe", "space_group": "Fm-3m", "property": "the gap in a hybrid made for molecules, with unscreened exchange at long range", "method": {"name": "a long-range corrected hybrid, starting from the crystal as relaxed in r²SCAN+rVV10", "program": "dft", "settings": {"hybrid": "LC-wPBE"}, "run_in": "LC-ωPBE", "as_run": ["The DFT code calculated the crystal as relaxed in r²SCAN+rVV10, with no atom moved, in LC-ωPBE, which has no exact exchange at short range and 100% at long range, on PBE."], "in_general": "CAM-B3LYP (Yanai et al., 2004) and LC-ωPBE (Vydrov and Scuseria, 2006) lack a crystal's screening. Spin–orbit coupling and zero-point motion are left out. Allowing for those, in our tests CAM-B3LYP's gaps were 1 to 3 eV too wide in semiconductors and main-group oxides, and LC-ωPBE's 4 to 5, reaching 5 and 7 with partly filled d shells. CAM-B3LYP was within about 1 eV in alkali halides and alkaline-earth fluorides. The DFT code gives the levels and the moments. Our own scripts find the band edges, taking levels between the k-mesh's points from a like hybrid of shorter range.", "caveats": ["Spin–orbit coupling, which is left out, may narrow this gap. In our tests on 257 tellurides, pooled over methods from PBE and r²SCAN to hybrids and G₀W₀, it took 0.2 eV off the gap in the median, and up to 0.6."]}, "notes": ["The DFT code calculated the crystal as relaxed in r²SCAN+rVV10, with no atom moved, in LC-ωPBE, which has no exact exchange at short range and 100% at long range, on PBE."], "values": {"band_gap_by_LC-ωPBE_in_eV": 6.63}, "structure": {"cell": {"a": 7.016}, "sites": [["Ba", "4a", 0, 0, 0], ["Te", "4b", 0.5, 0.5, 0.5]], "relaxed_in": "r²SCAN+rVV10", "starting_structure": "a measured one from the Crystallography Open Database"}, "notes_on_the_results": {"notes": ["Band gap (LC-ωPBE): 6.63 eV, indirect, from Γ to X. The least direct gap is 7.20 eV, at X. Spin–orbit coupling, which is left out, may narrow this gap. In our tests on 257 tellurides, pooled over methods from PBE and r²SCAN to hybrids and G₀W₀, it took 0.2 eV off the gap in the median, and up to 0.6. r²SCAN+rVV10's own gap is 1.91 eV, and its least direct gap is 2.28 eV."]}, "run_times": {"this_calculation": ["LC-ωPBE single point (2 atoms, 5×5×5 k-mesh): 6 s on 16 vCPUs (AMD EPYC).", "The DFT code, double-range-separated hybrid single point with band energies (2 atoms, 5×5×5 k-mesh, bands at 1 k-point): 16 s on 16 vCPUs (Intel Xeon).", "Together these used 5.9 vCPU-minutes."]}}